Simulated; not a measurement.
{"formula": "CaZrGeO5", "space_group": "P-1", "property": "lattice thermal conductivity", "of": {"temperature_K": 600}, "method": {"name": "the phonons' Boltzmann equation with three-phonon, four-phonon and isotope scattering, and wave-like tunnelling between branches, on forces from r²SCAN", "program": "The DFT code, phono3py 4.13 and FourPhonon 1.3, with our own scripts for the force constants", "known_error": "In our test of r²SCAN near 300 K on 7 crystals with such strongly damped phonons, it was typically a factor of 1.4 from the measured value, and mostly too low."}, "notes": ["The crystal is taken as perfectly ordered, and any mixing of its elements on one kind of site, as in a solid solution, would usually lower the conductivity, and greatly if their masses differ widely.", "The conductivity is a mean over directions, for the perfect lattice as it is at 0 K, whether or not that survives to this temperature.", "The force constants were fitted to the forces in 142 randomly displaced supercells, with Born charges found by perturbation theory with r²SCAN.", "The strongest bonds set the cubic forces' share, which says little of a loosely held atom.", "The carriers' medians are weighted by the heat that each mode carries, and that of the free path needn't be the product of the other two. These medians follow whichever modes still carry the heat, so more scattering can raise them.", "Branches are counted from the lowest at each wavevector.", "The phonons' mesh has 441 wavevectors, and a listed mode's share of the heat is that of all its equivalent wavevectors together. The modes nearest Γ also stand for the longer waves that the mesh misses, so their shares, and those of the lowest frequencies, depend on the mesh. The four-phonon rates are sampled at random, so the lifetime and share of a mode that is scattered mostly that way can be far off.", "Tunnelling between branches is in the conductivity, and is left out of the shares of the heat and of the medians.", "The grains' walls are taken to scatter every phonon. The values by axis within one grain have the bulk crystal's tunnelling.", "An element's sites are numbered in the order in which the structure lists them.", "Wavevectors q are in the reciprocal axes of the conventional cell.", "The remaining notes are on the crystal's structure and ground state.", "The gap in r²SCAN is typically 20 to 30% too narrow, by our tests."], "caution": "Some of these results are doubtful; see the notes after them.", "structure": {"cell": {"a": 5.579, "b": 5.79, "c": 7.469, "alpha": 104.42, "beta": 101.78, "gamma": 107.29}, "sites": [["Ca", "2i", 0.3462, 0.6811, 0.2052], ["Zr", "1a", 0, 0, 0], ["Zr", "1b", 0, 0, 0.5], ["Ge", "2i", 0.3148, 0.6747, 0.7508], ["O", "2i", 0.0734, 0.6627, 0.8728], ["O", "2i", 0.1028, 0.9303, 0.2509], ["O", "2i", 0.2829, 0.3748, 0.6045], ["O", "2i", 0.3112, 0.891, 0.6251], ["O", "2i", 0.3975, 0.2459, 0.0567]], "relaxed_in": "r²SCAN", "starting_structure": "a calculated one from the Materials Project"}, "values": {"conductivity_W_per_m_K": 1.9, "conductivity_by_axis_W_per_m_K": {"a": 1.7, "b": 1.9, "c": 1.9}, "principal_conductivities_W_per_m_K": [1.6, 1.9, 2.1], "isotopically_pure_conductivity_W_per_m_K": 1.9, "conductivity_in_100_nm_grains_W_per_m_K": 1.8, "conductivity_by_axis_within_one_100_nm_grain_W_per_m_K": {"a": 1.6, "b": 1.8, "c": 1.8}, "frequency_below_which_heat_is_carried_in_100_nm_grains_cm-1": {"50%": 114, "90%": 575}, "percent_of_heat_by_the_lowest_three_branches_in_100_nm_grains": 47, "lattice_thermal_diffusivity_mm2_per_s": 0.65, "isochoric_heat_capacity_MJ_per_m3_K": 2.87, "heat_carriers": {"median_free_path_nm": 2.0, "median_speed_km_per_s": 3.3, "median_lifetime_ps": 0.74, "percent_of_heat_capacity_that_carries_half_the_heat": 1.6}, "frequency_below_which_heat_is_carried_cm-1": {"50%": 90, "90%": 573}, "percent_of_heat_by_frequency_cm-1": {"0 to 100": 52, "100 to 200": 17, "200 to 300": 9, "300 to 400": 4, "400 to 500": 4, "500 to 600": 9, "600 to 700": 4, "over 700": 2}, "percent_of_heat_by_branch": {"1": 12, "2": 25, "3": 15, "4": 2, "5": 2, "6": 2, "7 to 48": 41}, "modes_that_carry_the_most_heat": [{"branch": 2, "at": "q = (0, 0, 1/7)", "equivalent_wavevectors": 2, "frequency_cm-1": 26, "speed_km_per_s": 4.3, "lifetime_ps": 17, "percent_of_heat": 4.2}, {"branch": 3, "at": "q = (0, 1/7, 0)", "equivalent_wavevectors": 2, "frequency_cm-1": 64, "speed_km_per_s": 6.6, "lifetime_ps": 3.2, "percent_of_heat": 2.2}, {"branch": 2, "at": "q = (1/9, 0, 0)", "equivalent_wavevectors": 2, "frequency_cm-1": 30, "speed_km_per_s": 4.1, "lifetime_ps": 9.9, "percent_of_heat": 2.2}, {"branch": 1, "at": "q = (0, 0, 1/7)", "equivalent_wavevectors": 2, "frequency_cm-1": 24, "speed_km_per_s": 3.5, "lifetime_ps": 12, "percent_of_heat": 1.9}, {"branch": 3, "at": "q = (0, 0, 1/7)", "equivalent_wavevectors": 2, "frequency_cm-1": 42, "speed_km_per_s": 5.7, "lifetime_ps": 4.6, "percent_of_heat": 1.9}, {"branch": 3, "at": "q = (0, 1/7, −1/7)", "equivalent_wavevectors": 2, "frequency_cm-1": 60, "speed_km_per_s": 6.2, "lifetime_ps": 2.9, "percent_of_heat": 1.8}, {"branch": 2, "at": "q = (0, 1/7, −1/7)", "equivalent_wavevectors": 2, "frequency_cm-1": 39, "speed_km_per_s": 3.9, "lifetime_ps": 5.5, "percent_of_heat": 1.3}, {"branch": 2, "at": "q = (1/9, −1/7, 0)", "equivalent_wavevectors": 2, "frequency_cm-1": 37, "speed_km_per_s": 3.7, "lifetime_ps": 5.8, "percent_of_heat": 1.3}], "heat_capacity_weighted_anharmonic_linewidth_percent_of_frequency": 7.6, "cubic_forces_at_classical_thermal_displacements_percent_of_harmonic": 21, "four_phonon_percent_of_heat_carrying_phonons_scattering": 19, "tunnelling_percent_of_conductivity": 42}, "ground_state": {"method": "r²SCAN", "program": "dft", "energy_above_hull_meV_per_atom": 10, "magnetic_order": "none"}, "notes_on_the_results": {"notes": ["The direction of the lowest principal value lies 29° from a.", "The conductivity would be 15% higher without four-phonon scattering, and unchanged in the relaxation-time approximation.", "Our own correction for the longest sound waves, which phono3py's mesh samples poorly, gives 8% of the conductivity.", "Tunnelling isn't calculated again for the mean values without four-phonon scattering, with one isotope of each element and in grains, but is held at 0.78 W/(m K).", "By the fitted force constants, the lowest optical mode at Γ is 101 cm⁻¹, with 47% of its kinetic energy on O (16% on O3 and 13% on O5), 36% on Ca and 18% on Ge; and the lowest mode of the waves that double the cell, at q = (0, 0, 1/2), is 51 cm⁻¹, with 34% of its kinetic energy on Ca, 29% on O, 27% on Ge and 11% on Zr (11% on Zr1).", "At 600 K its phonons are strongly damped. Heat then also shifts their frequencies, which is left out, and can change the value by a third or more.", "A separate calculation of its harmonic spectrum, by frozen waves, found no imaginary mode at its own wavevectors."]}, "run_times": {"this_property": ["Drawing of randomly displaced supercells: 2 s on 4 vCPUs (Intel Xeon).", "r²SCAN single point, 104 runs: from 8 s (48 atoms, 9 k-points) to 21 s (80 atoms, 4 k-points) on 16 vCPUs (AMD EPYC), summing to 22 min.", "r²SCAN single point, 42 runs: from 17 s (48 atoms, 6 k-points) to 30 s (48 atoms, 2×2×2 k-mesh) on 4 vCPUs (AMD EPYC), summing to 17 min.", "r²SCAN DFPT permittivity and Born charges with their ground state (16 atoms, 48 k-points, further k-points of its own for the field's response): 18 s on 16 vCPUs (AMD EPYC).", "phono3py and FourPhonon, phonon Boltzmann transport with three-phonon scattering and randomly sampled four-phonon processes, after a fit of force constants to given forces (16 atoms, 441 three-phonon q-points): 11 min on 16 vCPUs (AMD EPYC).", "Together these used 10 vCPU-hours."]}}